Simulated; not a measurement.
{"formula": "HfSe3", "space_group": "P2_1/m", "property": "one free layer's structure and bands, and the energy to peel it off the crystal", "method": {"name": "r²SCAN+rVV10, with HSE06 for the gap that is marked so", "program": "dft", "known_error": "In our tests its exfoliation energies lay within the wide scatter of measurements for three crystals and 35% under the one measurement for a fourth, the gaps of 11 monolayers were on average a fifth narrower than tunnelling spectra give on a substrate (which itself narrows them), and the ionisation energies of three dichalcogenides were within 0.15 eV of the usual values on a substrate, so that with the narrow gaps their affinities came out 0.4 to 0.6 eV too large, while wide-gap BN's ionisation energy was 1.5 eV too small. Those tests were all without HSE06."}, "notes": ["X lies along the layer's a, and Y along its b.", "The layer's other figures leave out spin–orbit coupling.", "The shortest contact between the crystal's layers is Se–Se.", "The layer was relaxed with about 14 Å of vacuum between its images, keeping its symmetry, and wasn't tested for distortions or unstable vibrations. Its cell is converged to about 0.3% by its stress, with any steps made between relaxations in fixed cells.", "The space group and the ground state are the bulk crystal's, as are the sizes of the errors in the later notes, though their warnings about the method hold for the layer too.", "The remaining notes are on the crystal's structure and ground state.", "With spin–orbit coupling a gap in r²SCAN+rVV10 is usually too narrow, so it needn't be nearer the real one than the gap without."], "caution": "Some of these results are doubtful; see the notes after them.", "values": {"exfoliation_energy_meV_per_Å2": 20.6, "exfoliation_energy_meV_per_atom": 52, "layer_band_gap_eV": 0.74, "layer_gap_is_direct": false, "layer_least_direct_gap_eV": 1.04, "layer_valence_top_at": "a point 0.3 of the way from Γ to Y", "layer_conduction_bottom_at": "a point near Y", "layer_band_gap_hse06_eV": 1.19, "layer_band_gap_with_spin_orbit_eV": 0.61, "layer_ionisation_energy_eV": 5.6, "layer_electron_affinity_eV": 4.86, "layer_magnetic_order": "none", "layer_thickness_between_outermost_nuclei_Å": 6.16, "layer_strain_when_freed_percent": {"least": 0.0, "greatest": 0.2}, "layer_spacing_in_the_crystal_Å": 9.38, "shortest_contact_between_layers_Å": 3.88}, "structure": {"free_layer": {"layer_group_in_its_standard_setting": "pmmn", "cell": {"a": 3.725, "b": 5.416, "gamma": 90.0}, "columns": ["element", "x", "y", "height_Å"], "atoms": [["Hf", 0.75, 0.25, -1.467], ["Hf", 0.25, 0.75, 1.467], ["Se", 0.25, 0.0324, -3.08], ["Se", 0.25, 0.4676, -3.08], ["Se", 0.75, 0.75, -0.497], ["Se", 0.25, 0.25, 0.497], ["Se", 0.75, 0.5324, 3.08], ["Se", 0.75, 0.9676, 3.08]], "relaxed_in": "r²SCAN+rVV10"}, "bulk_crystal": {"cell": {"a": 5.404, "b": 3.726, "c": 9.463, "beta": 97.66}, "sites": [["Hf", "2e", 0.2139, 0.25, 0.3435], ["Se", "2e", 0.047, 0.25, 0.8259], ["Se", "2e", 0.6118, 0.25, 0.8307], ["Se", "2e", 0.7372, 0.25, 0.4469]], "relaxed_in": "r²SCAN+rVV10", "starting_structure": "a calculated one from the Materials Project"}}, "ground_state": {"method": "r²SCAN+rVV10", "program": "dft", "energy_above_hull_meV_per_atom": 0, "magnetic_order": "none"}, "notes_on_the_results": {"notes": ["Where the edges lie is less sure than the gap, since other valleys may come close.", "In HSE06, by the DFT code, at the same positions and without spin–orbit coupling, the layer's gap is 1.19 eV, indirect by 0.22 eV. The crystal's gap in HSE06 is 0.95 eV.", "In the DFT code's r²SCAN+rVV10, the layer's gap is 0.61 eV with spin–orbit coupling and 0.74 eV without.", "The remaining notes are on the crystal's structure and ground state.", "At its size, the gap in r²SCAN+rVV10 is typically 20 to 40% too narrow, by our tests, and can be under half the real one."]}, "run_times": {"this_property": ["r²SCAN+rVV10 single point, 5 runs (8 atoms): from 15 s (216 k-points) to 25 s (54 k-points, cell with vacuum) on 4 vCPUs (AMD EPYC), summing to 98 s.", "r²SCAN+rVV10 single point (8 atoms, 216 k-points): 10 s on 16 vCPUs (AMD EPYC).", "r²SCAN+rVV10 relaxation in a fixed cell, 4 runs (8 atoms, 54 k-points, cell with vacuum): from 26 s to 61 s (both of those: 5 steps) on 16 vCPUs (AMD EPYC), summing to 2.9 min.", "r²SCAN+rVV10 single point with band energies, 4 runs (8 atoms, 54 k-points, cell with vacuum): from 8 s (bands at 41 k-points) to 25 s (bands at 83 k-points) on 16 vCPUs, summing to 74 s.", "r²SCAN+rVV10 single point with band energies, 8 runs (8 atoms, 54 k-points, cell with vacuum): from 22 s (bands at 15 k-points) to 31 s (bands at 23 k-points) on 4 vCPUs (AMD EPYC), summing to 3.4 min.", "HSE06 single point with band energies (8 atoms, 50 k-points, bands at 6 k-points): 96 s on 32 vCPUs (AMD EPYC).", "HSE06 single point with band energies (8 atoms, 80 k-points, bands at 4 k-points): 1.9 min on 16 vCPUs (Intel Xeon).", "r²SCAN+rVV10+SOC single point with band energies, 2 runs (8 atoms, 30 k-points): 89 s (bands at 14 k-points) and 20 min (with a search for the band edges) on 16 vCPUs (AMD EPYC).", "Together these used 8.6 vCPU-hours."]}}